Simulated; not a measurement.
{"formula": "MgNi2O3", "space_group": "Immm", "property": "dielectric response", "method": {"name": "r²SCAN+U (U = 2.4 eV on Ni) finite displacements for the vibrations and the Born charges, by forces and Berry phases, and HSE06 perturbation theory for the electronic permittivity, at 0 K, in its magnetic order and averaged over that order's domains", "program": "dft", "known_error": "In our tests of this method on magnetic insulators in which HSE06 gave a value, most of them with a U, the electronic permittivity was typically 5% from the measured one (12 crystals, whose mean errors reached 10%), and the static one typically 7% (15, many measured at room temperature, whose mean errors reached 21%)."}, "notes": ["The indices and the reflectance, at normal incidence, hold well below the gap and above the vibrations, and the polarisability is by Clausius and Mossotti's relation. A single permittivity is a mean over directions, and the single index and the reflectance follow from the mean electronic permittivity. The principal indices are listed lowest first, and the birefringence is their spread.", "Tensors have x along a and y in the plane of a and b, and a Born tensor is that of the atom at its site's listed position, with a row for each direction of the field. An element's sites are numbered in the structure's order.", "The listed frequencies are harmonic, at Γ and transverse, with each degenerate set given once. Stability away from Γ wasn't calculated.", "The remaining notes are on the crystal's structure and ground state.", "In our tests on oxides of divalent Mn or Ni, the gap in r²SCAN with a U was mostly too narrow, by up to 1.8 eV.", "r²SCAN+U can choose the wrong magnetic order, or give one to a crystal that really has none."], "caution": "Some of these results are doubtful; see the notes after them.", "structure": {"cell": {"a": 2.97, "b": 4.188, "c": 8.854}, "sites": [["Mg", "2a", 0, 0, 0], ["Ni", "4i", 0, 0, 0.3326], ["O", "2d", 0.5, 0, 0.5], ["O", "4j", 0.5, 0, 0.166]], "relaxed_in": "r²SCAN+U (U = 2.4 eV on Ni)", "starting_structure": "a calculated one from the Open Quantum Materials Database"}, "values": {"static_permittivity": 10.7, "electronic_permittivity": 4.29, "ionic_permittivity": 6.45, "refractive_index": 2.07, "principal_refractive_indices": [2.048, 2.063, 2.105], "birefringence": 0.058, "reflectance_below_the_gap": 0.122, "electronic_polarisability_Å3_per_formula_unit": 6.88, "static_permittivity_tensor": [[10.5, 0, 0], [0, 10.9, 0], [0, 0, 10.9]], "electronic_permittivity_tensor": [[4.25, 0, 0], [0, 4.43, 0], [0, 0, 4.19]], "born_charges_e": [{"site": "Mg", "mean": 2.14, "tensor": [[2.05, 0, 0], [0, 2.06, 0], [0, 0, 2.32]]}, {"site": "Ni", "mean": 2.06, "tensor": [[2.1, 0, 0], [0, 2.1, 0], [0, 0, 1.97]]}, {"site": "O1", "mean": -2.05, "tensor": [[-2.34, 0, 0], [0, -1.57, 0], [0, 0, -2.25]]}, {"site": "O2", "mean": -2.1, "tensor": [[-1.95, 0, 0], [0, -2.34, 0], [0, 0, -2.01]]}], "infrared_active_frequencies_cm-1": [259, 311, 351, 389, 403, 403, 417, 483, 509], "permittivity_that_each_adds": [0.0, 0.03, 0.32, 0.89, 2.1, 1.91, 1.18, 0.01, 0.0], "other_optical_frequencies_cm-1": [208, 245, 271, 396, 457, 502], "highest_polar_longitudinal_frequency_cm-1": 640}, "ground_state": {"method": "r²SCAN+U", "program": "dft", "energy_above_hull_meV_per_atom": 3, "magnetic_order": "antiferromagnetic"}, "notes_on_the_results": {"notes": ["Perturbation theory here doesn't take r²SCAN with spin, so the electronic permittivity is HSE06's, on the same structure. The field's k-mesh was a little too coarse. So HSE06's response is corrected by half of the change that PBEsol+U shows from that mesh to a converged one, since HSE06's electronic permittivity changed by about that share in our tests. Uncorrected, the mean electronic permittivity is 4.25.", "Of the 6.45 that the ions add to the mean permittivity, 2.10 comes from the vibration at 403 cm⁻¹ (kinetic energy 71% O, 18% Mg and 10% Ni), 1.91 from that at 403 cm⁻¹ (51% O and 47% Mg) and 1.18 from that at 417 cm⁻¹ (74% O and 21% Mg). The lowest vibration that adds 0.1 or more is at 351 cm⁻¹ (40% Mg, 36% Ni and 24% O), and adds 0.32. The polar vibrations' mean frequency, weighted by what each adds and taken over inverse squares, is 400 cm⁻¹.", "The lowest optical vibration's kinetic energy is 97% Ni, and the highest one's 99% O.", "The structure's symmetry forbids piezoelectricity.", "For comparison, the crystal was relaxed again and calculated wholly in PBEsol, with a U of 6.2 eV on Ni. Its volume there is 0.1% larger. That gives a mean electronic permittivity of 4.82 and a static one of 11.6, with the lowest vibration at 203 cm⁻¹. That relaxation, and any run in PBEsol with phonons or Berry phases, count in this record's times, but not in its values."]}, "run_times": {"this_property": ["r²SCAN+U finite-difference Γ-point phonons with their ground state (12 atoms, 120 k-points, spin-polarised): 11 min on 16 vCPUs (AMD EPYC).", "r²SCAN+U single point with Berry-phase polarisation, 13 runs (12 atoms, 8×8×8 k-mesh, spin-polarised): 70 s to 3.2 min each on 16 vCPUs (AMD EPYC), summing to 27 min.", "HSE06 single point (12 atoms, 25 k-points, spin-polarised): 14 s on 16 vCPUs (AMD EPYC).", "HSE06 DFPT permittivity and Born charges with their ground state (12 atoms, 25 k-points, spin-polarised): 10 min on 16 vCPUs (AMD EPYC).", "PBEsol+U single point (12 atoms, 120 k-points, spin-polarised): 12 s on 4 vCPUs (AMD EPYC).", "PBEsol+U single point, 2 runs (12 atoms, 400 k-points, spin-polarised): 11 s each on 16 vCPUs (AMD EPYC).", "PBEsol+U single point with band energies, 4 runs (12 atoms, 400 k-points, spin-polarised): from 10 s (bands at 45 k-points) to 13 s (bands at 169 k-points) on 16 vCPUs (AMD EPYC), summing to 47 s.", "PBEsol+U DFPT permittivity and Born charges with their ground state (12 atoms, 25 k-points, spin-polarised): 68 s on 4 vCPUs (AMD EPYC).", "PBEsol+U DFPT permittivity and Born charges with their ground state (12 atoms, 120 k-points, 320-point k-mesh for the field's response in a reduced basis, spin-polarised): 4.5 min on 16 vCPUs (AMD EPYC).", "PBEsol+U relaxation (12 atoms, 120 k-points, spin-polarised, 5 steps): 9 s on 16 vCPUs (AMD EPYC).", "PBEsol+U DFPT Γ-point phonons, permittivity and Born charges with their ground state (12 atoms, 120 k-points, 320-point k-mesh for the field's response in a reduced basis, spin-polarised): 9.8 min on 16 vCPUs (AMD EPYC).", "Together these used 17 vCPU-hours."]}}